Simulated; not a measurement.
{"material": "K on GaAs(001)", "family": "semiconductors under one contact", "design": {"semiconductor": "GaAs", "face": "(001)", "contact": "K"}, "name": "K on GaAs(001)", "semiconductor": "GaAs", "semiconductor_face": "(001)", "contact": "K", "contact_structure": "bcc", "contact_space_group": "Im-3m", "spin": "none, so any magnetic order is left out", "terminating_element": null, "segregated_element": null, "method": "Periodic cells of alternating semiconductor and contact, each with two interfaces and its own orientation of the contact, which takes the strain. The learned potential PET-MAD chose each cell's endings and arrangement. Our DFT code then relaxed all but the semiconductor's middle in r²SCAN (PAW, 480 eV). A barrier joins r²SCAN's Fermi level to the bulk's HSE06 band edges through the electrostatic potential in that middle, with spin–orbit coupling in the valence edge. It and the interface energy are means of the cell's two interfaces. The interface energy is against the bulk semiconductor and the strained contact, whose strain energy is the learned potential's, at the chemical potentials given, which are in the middle of any range that is left free, and against the pure element for any added atoms. That with no reservoir has each cell at the potentials that favour it least, of those that the two crystals allow. A relaxation has settled once its forces are under 0.12 eV/Å and the next step promises under 0.03 eV, or once they are under 0.35 eV/Å and two steps have gained under 0.03 eV.", "check_against_measurements": {"summary": "The calculated electron barriers were compared with 84 published values, for cleanly laid metals and a few silicides on 16 semiconductors, and their difference between two semiconductors under one contact was 0.42 eV off (root mean square), or 0.38 eV without two partly finished cases. Diamond, SiC, GaN and ZnO were then set aside, as their barriers had been 0.6 to 1.2 eV off in separate checks of changing the contact, and on the other eleven it was 0.30 eV off, against 0.58 eV for predicting none, with barriers that were 0.16 eV too low on average, and nearly 0.4 eV on ZnS, ZnTe and CdTe. The difference between two contacts on one III–V crystal was worse than predicting none, and so was that between two nitrides or other such compounds on Si or Ge. On Ge, counting a later comparison, six of the seven contacts that were calculated under 0.35 eV measure 0.49 to 0.60. The ordered alloys, InAs, GaSb, AlSb, AlP, BP, BAs, BeTe, CdSe, the polar faces of CdS, compound contacts on any of these but Si and Ge, hole barriers, interface energies and the effect of changing the face are unchecked.", "properties": {"electron barrier": {"bar": "missed, with an error in a change of 0.42 eV, against a bar of 0.40 and 1.50 for predicting no change, once two partly finished cases are counted", "least_change_taken_as_resolved": "0.45 eV"}}, "failed": {"a barrier's change between two contacts on one III–V crystal": "an error in a change of 0.22 eV, against a bar of 0.40 and 0.17 for predicting no change", "a barrier's change between two nitrides or other such compounds on Si or Ge": "an error in a change of 0.36 eV, against a bar of 0.40 and 0.26 for predicting no change"}}, "notes": ["arsenic's chemical potential is against its layers as r²SCAN relaxed them, which lie much further apart than in grey arsenic", "every interface is clean and at 0 K; the search lets the outer 3 to 4 Å of each crystal mix, which for a reactive metal can take up most or all of the contact, as that may be only 11 Å thick", "the search is short and can miss the lowest arrangement, and the barriers have no image lowering or band bending", "the k-mesh is shifted to leave out the zone's centre, so states at a band's very edge aren't sampled; a negative barrier means that the Fermi level lies in the band, and its size is rough", "VASP supplied the band edges' small steps from the k-mesh to the true extrema, and the spin–orbit shift"], "caution": "Some of these results are doubtful; see the notes after them.", "electron_barrier_eV": 0.69, "hole_barrier_eV": 0.53, "hse06_band_gap_eV": 1.23, "interface_energy_J_per_m2": -0.23, "interface_energy_with_no_reservoir_J_per_m2": -0.03, "values_are": "means over the cells", "cells_without_a_result": 0, "barrier_standard_error_eV": 0.27, "barrier_standard_error_is": "from the difference between a cell's two interfaces", "chemical_potentials_against_the_elements_eV": {"Ga": -0.45, "As": -0.45, "K": 0.0}, "cells": [{"contact_face": "(310)", "contact_strains_percent": [6.2, 0.7], "area_angstrom2": 48.2, "formula": "As28Ga25K7", "electron_barrier_eV": 1.08, "hole_barrier_eV": 0.14, "interface_energy_J_per_m2": -0.4, "rough_electron_barriers_at_the_semiconductors_upper_and_lower_faces_from_the_field_in_its_middle_eV": [1.22, 0.94], "k_mesh": [6, 4, 1], "largest_force_eV_per_angstrom": 0.04, "relaxation_settled": true, "thickest_mixed_layer_angstrom": 3.5, "contact_atoms": 7, "contact_atoms_over_3.6_angstrom_from_the_semiconductors": 0, "structure_from_the_learned_potential": {"lattice_angstrom": [[4.01, 4.01, 0.0], [-8.019, 4.01, 0.0], [-3.894, -0.696, 31.937]], "species": ["K", "K", "As", "As", "As", "Ga", "Ga", "Ga", "As", "As", "As", "Ga", "Ga", "Ga", "As", "As", "As", "Ga", "Ga", "Ga", "As", "As", "As", "Ga", "Ga", "Ga", "As", "As", "As", "Ga", "Ga", "Ga", "As", "As", "As", "Ga", "Ga", "Ga", "As", "As", "As", "Ga", "Ga", "Ga", "As", "As", "As", "Ga", "Ga", "Ga", "As", "As", "As", "K", "K", "K", "Ga", "As", "K", "K"], "cartesian_positions_angstrom": [[-6.469, 3.784, -13.201], [-1.437, 4.24, -12.81], [0.015, 1.868, -11.476], [-3.995, 2.784, -11.377], [-4.04, 5.343, -11.37], [-1.908, 2.096, -9.974], [-6.104, 5.898, -9.956], [-2.018, 6.049, -9.902], [1.994, 4.005, -8.613], [-1.925, 4.036, -8.484], [-6.071, 3.992, -8.439], [-3.992, 4.004, -7.102], [0.064, 4.004, -7.086], [3.938, 4.011, -7.085], [-4.023, 6.01, -5.674], [-0.003, 2.003, -5.665], [-3.992, 2.001, -5.671], [-2.005, 2.005, -4.253], [-2.005, 6.015, -4.253], [-6.015, 6.015, -4.253], [-2.005, 4.01, -2.835], [-6.015, 4.01, -2.835], [2.005, 4.01, -2.835], [0.0, 0.0, -1.418], [0.0, 4.01, -1.418], [-4.01, 4.01, -1.418], [0.0, 2.005, 0.0], [0.0, 6.015, 0.0], [-4.01, 6.015, 0.0], [-2.005, 6.015, 1.418], [2.005, 2.005, 1.418], [-2.005, 2.005, 1.418], [-6.015, 4.01, 2.835], [2.005, 4.01, 2.835], [-2.005, 4.01, 2.835], [0.0, 4.01, 4.253], [-4.01, 4.01, 4.253], [0.0, 0.0, 4.253], [-0.004, 5.998, 5.67], [-4.01, 6.031, 5.669], [-0.001, 2.004, 5.662], [-2.005, 1.93, 7.085], [2.001, 2.076, 7.088], [-2.008, 6.028, 7.108], [-2.033, 3.94, 8.434], [-5.994, 4.092, 8.468], [2.008, 4.006, 8.619], [-3.992, 4.004, 9.896], [-0.126, 3.918, 9.946], [-7.911, 4.107, 9.997], [-0.685, 5.996, 11.303], [-3.258, 6.016, 11.354], [-0.044, 2.029, 11.513], [1.835, 4.171, 12.852], [-5.732, 4.399, 13.048], [-2.043, 3.826, 13.474], [0.481, 5.377, 16.264], [-4.389, 3.484, 15.986], [-3.482, 6.53, 16.37], [-1.956, 3.304, 18.921]]}, "structure_relaxed_in_r2scan": {"lattice_angstrom": [[4.01, 4.01, 0.0], [-8.019, 4.01, 0.0], [-3.915, -0.666, 31.977]], "species": ["K", "K", "As", "As", "As", "Ga", "Ga", "Ga", "As", "As", "As", "Ga", "Ga", "Ga", "As", "As", "As", "Ga", "Ga", "Ga", "As", "As", "As", "Ga", "Ga", "Ga", "As", "As", "As", "Ga", "Ga", "Ga", "As", "As", "As", "Ga", "Ga", "Ga", "As", "As", "As", "Ga", "Ga", "Ga", "As", "As", "As", "Ga", "Ga", "Ga", "As", "As", "As", "K", "K", "K", "Ga", "As", "K", "K"], "cartesian_positions_angstrom": [[-6.462, 3.782, -13.147], [-1.455, 4.238, -12.791], [0.012, 1.871, -11.444], [-3.995, 2.768, -11.359], [-4.046, 5.349, -11.355], [-1.914, 2.102, -9.957], [-6.104, 5.896, -9.94], [-2.017, 6.05, -9.888], [1.993, 4.007, -8.608], [-1.927, 4.041, -8.471], [-6.075, 3.992, -8.427], [-3.995, 4.006, -7.097], [0.067, 4.008, -7.079], [3.933, 4.012, -7.079], [-4.024, 6.01, -5.676], [-0.003, 2.005, -5.667], [-3.992, 2.006, -5.673], [-2.005, 2.005, -4.253], [-2.005, 6.015, -4.253], [-6.015, 6.015, -4.253], [-2.005, 4.01, -2.835], [-6.015, 4.01, -2.835], [2.005, 4.01, -2.835], [0.0, 0.0, -1.418], [0.0, 4.01, -1.418], [-4.01, 4.01, -1.418], [0.0, 2.005, 0.0], [0.0, 6.015, 0.0], [-4.01, 6.015, 0.0], [-2.005, 6.015, 1.418], [2.005, 2.005, 1.418], [-2.005, 2.005, 1.418], [-6.015, 4.01, 2.835], [2.005, 4.01, 2.835], [-2.005, 4.01, 2.835], [0.0, 4.01, 4.253], [-4.01, 4.01, 4.253], [0.0, 0.0, 4.253], [-0.006, 5.999, 5.671], [-4.008, 6.03, 5.671], [0.001, 2.005, 5.662], [-2.005, 1.925, 7.08], [2.003, 2.08, 7.086], [-2.007, 6.025, 7.107], [-2.033, 3.936, 8.432], [-5.989, 4.093, 8.46], [2.01, 4.007, 8.62], [-3.994, 4.0, 9.892], [-0.126, 3.922, 9.942], [-7.901, 4.1, 9.985], [-0.672, 5.994, 11.307], [-3.271, 6.022, 11.348], [-0.033, 2.021, 11.49], [1.851, 4.152, 12.764], [-5.727, 4.394, 13.029], [-2.068, 3.796, 13.385], [0.53, 5.417, 16.223], [-4.371, 3.498, 16.035], [-3.483, 6.555, 16.361], [-1.979, 3.33, 19.02]]}}, {"contact_face": "(110)", "contact_strains_percent": [6.2, 0.1], "area_angstrom2": 64.3, "formula": "As36Ga32K13", "electron_barrier_eV": 0.6, "hole_barrier_eV": 0.63, "interface_energy_J_per_m2": -0.23, "rough_electron_barriers_at_the_semiconductors_upper_and_lower_faces_from_the_field_in_its_middle_eV": [0.22, 0.98], "k_mesh": [4, 4, 1], "largest_force_eV_per_angstrom": 0.09, "relaxation_settled": true, "thickest_mixed_layer_angstrom": 4.0, "contact_atoms": 13, "contact_atoms_over_3.6_angstrom_from_the_semiconductors": 2, "structure_from_the_learned_potential": {"lattice_angstrom": [[-8.019, 0.0, 0.0], [-4.01, -8.019, 0.0], [1.25, -1.481, 35.304]], "species": ["As", "As", "K", "As", "Ga", "Ga", "As", "K", "K", "Ga", "Ga", "As", "As", "As", "As", "Ga", "Ga", "Ga", "Ga", "As", "As", "As", "As", "Ga", "Ga", "Ga", "Ga", "As", "As", "As", "As", "Ga", "Ga", "Ga", "Ga", "As", "As", "As", "As", "Ga", "Ga", "Ga", "Ga", "As", "As", "As", "As", "Ga", "Ga", "Ga", "Ga", "As", "As", "As", "As", "Ga", "Ga", "Ga", "Ga", "As", "As", "As", "As", "Ga", "Ga", "Ga", "Ga", "As", "As", "As", "As", "K", "K", "K", "K", "K", "K", "K", "K", "K", "K"], "cartesian_positions_angstrom": [[-7.39, -5.26, -13.506], [-9.808, -5.261, -12.96], [-6.424, -7.956, -12.063], [-4.391, -2.376, -11.721], [-6.484, -3.685, -11.868], [-2.158, -3.476, -11.331], [-8.103, -1.888, -11.304], [-3.936, -6.128, -10.369], [-8.16, -6.042, -10.168], [-5.9, -1.93, -9.611], [-1.536, -1.885, -9.178], [-6.025, -4.14, -8.674], [-2.028, -4.118, -8.593], [-6.018, -7.736, -8.511], [-10.007, -7.846, -8.507], [-7.937, -4.031, -7.112], [-4.07, -4.009, -7.131], [-4.023, -0.02, -7.059], [-11.987, -8.012, -7.06], [-4.005, -5.999, -5.676], [-8.02, -6.02, -5.671], [-8.023, -2.023, -5.691], [-4.01, -2.029, -5.686], [-6.015, -2.005, -4.253], [-2.005, -2.005, -4.253], [-6.015, -6.015, -4.253], [-10.024, -6.015, -4.253], [-6.015, 0.0, -2.835], [-2.005, 0.0, -2.835], [-6.015, -4.01, -2.835], [-2.005, -4.01, -2.835], [-4.01, -4.01, -1.418], [-8.019, -4.01, -1.418], [0.0, 0.0, -1.418], [-4.01, 0.0, -1.418], [-4.01, -2.005, 0.0], [-8.019, -2.005, 0.0], [-4.01, -6.015, 0.0], [-8.019, -6.015, 0.0], [-10.024, -6.015, 1.418], [-6.015, -6.015, 1.418], [-6.015, -2.005, 1.418], [-2.005, -2.005, 1.418], [-2.005, -4.01, 2.835], [-6.015, -4.01, 2.835], [-6.015, 0.0, 2.835], [-2.005, 0.0, 2.835], [-8.019, -8.019, 4.253], [-4.01, -8.019, 4.253], [-4.01, -4.01, 4.253], [-8.019, -4.01, 4.253], [-8.04, -6.017, 5.684], [-3.992, -6.017, 5.686], [-3.992, -2.003, 5.684], [-8.04, -2.003, 5.683], [-6.017, -1.896, 7.042], [-6.017, -6.12, 7.045], [-10.025, -5.941, 7.127], [-2.005, -2.072, 7.127], [-6.02, -4.007, 8.283], [-10.025, -7.909, 8.549], [-2.006, -0.109, 8.552], [-10.027, -4.006, 8.73], [-4.261, -4.004, 9.906], [-7.775, -4.002, 9.912], [-4.01, -8.013, 9.973], [-4.012, -0.008, 9.971], [-7.303, -1.99, 11.425], [-7.304, -6.023, 11.41], [-4.726, -2.002, 11.429], [-4.724, -6.015, 11.42], [-2.024, -3.985, 12.325], [-9.965, -7.553, 13.298], [-1.978, -0.418, 13.329], [-6.107, -4.052, 13.901], [-6.897, -7.024, 18.011], [-6.86, -1.207, 17.349], [-2.64, -3.823, 16.873], [-4.601, -1.798, 21.436], [-7.742, -4.032, 20.678], [-11.25, -5.977, 20.642]]}, "structure_relaxed_in_r2scan": {"lattice_angstrom": [[-8.019, 0.0, 0.0], [-4.01, -8.019, 0.0], [1.452, -1.392, 35.463]], "species": ["As", "As", "K", "As", "Ga", "Ga", "As", "K", "K", "Ga", "Ga", "As", "As", "As", "As", "Ga", "Ga", "Ga", "Ga", "As", "As", "As", "As", "Ga", "Ga", "Ga", "Ga", "As", "As", "As", "As", "Ga", "Ga", "Ga", "Ga", "As", "As", "As", "As", "Ga", "Ga", "Ga", "Ga", "As", "As", "As", "As", "Ga", "Ga", "Ga", "Ga", "As", "As", "As", "As", "Ga", "Ga", "Ga", "Ga", "As", "As", "As", "As", "Ga", "Ga", "Ga", "Ga", "As", "As", "As", "As", "K", "K", "K", "K", "K", "K", "K", "K", "K", "K"], "cartesian_positions_angstrom": [[-8.046, -5.729, -14.291], [-10.207, -5.297, -13.19], [-6.14, -7.698, -12.446], [-4.188, -2.101, -11.504], [-6.213, -3.948, -11.499], [-2.104, -3.469, -11.633], [-8.055, -2.003, -11.42], [-3.913, -6.057, -10.284], [-8.249, -6.147, -10.407], [-5.788, -1.962, -9.533], [-1.665, -1.88, -9.429], [-6.018, -4.157, -8.571], [-1.979, -4.092, -8.577], [-6.022, -7.755, -8.527], [-10.028, -7.865, -8.49], [-7.995, -4.004, -7.106], [-3.997, -3.987, -7.128], [-4.004, -0.012, -7.078], [-12.029, -8.023, -7.069], [-4.005, -5.996, -5.669], [-8.02, -6.011, -5.662], [-8.026, -2.01, -5.66], [-4.004, -2.011, -5.663], [-6.015, -2.005, -4.253], [-2.005, -2.005, -4.253], [-6.015, -6.015, -4.253], [-10.024, -6.015, -4.253], [-6.015, 0.0, -2.835], [-2.005, 0.0, -2.835], [-6.015, -4.01, -2.835], [-2.005, -4.01, -2.835], [-4.01, -4.01, -1.418], [-8.019, -4.01, -1.418], [0.0, 0.0, -1.418], [-4.01, 0.0, -1.418], [-4.01, -2.005, 0.0], [-8.019, -2.005, 0.0], [-4.01, -6.015, 0.0], [-8.019, -6.015, 0.0], [-10.024, -6.015, 1.418], [-6.015, -6.015, 1.418], [-6.015, -2.005, 1.418], [-2.005, -2.005, 1.418], [-2.005, -4.01, 2.835], [-6.015, -4.01, 2.835], [-6.015, 0.0, 2.835], [-2.005, 0.0, 2.835], [-8.019, -8.019, 4.253], [-4.01, -8.019, 4.253], [-4.01, -4.01, 4.253], [-8.019, -4.01, 4.253], [-8.035, -6.016, 5.681], [-3.994, -6.016, 5.681], [-3.994, -2.002, 5.681], [-8.034, -2.003, 5.679], [-6.014, -1.907, 7.06], [-6.015, -6.106, 7.06], [-10.024, -5.944, 7.126], [-2.004, -2.076, 7.122], [-6.013, -4.005, 8.304], [-10.025, -7.914, 8.54], [-2.005, -0.104, 8.531], [-10.022, -4.009, 8.693], [-4.232, -4.002, 9.912], [-7.794, -4.001, 9.914], [-4.017, -8.022, 9.971], [-4.005, -0.01, 9.967], [-7.347, -1.994, 11.403], [-7.342, -6.018, 11.38], [-4.676, -2.004, 11.402], [-4.69, -6.013, 11.39], [-2.01, -3.973, 12.374], [-9.98, -7.593, 13.194], [-1.997, -0.356, 13.306], [-6.078, -4.04, 13.763], [-6.873, -7.133, 17.939], [-6.845, -1.175, 17.309], [-2.721, -3.93, 16.88], [-4.453, -1.786, 21.763], [-7.568, -4.109, 20.674], [-11.603, -5.858, 20.936]]}}, {"contact_face": "(100)", "contact_strains_percent": [6.2, 6.2], "area_angstrom2": 64.3, "formula": "As31Ga28K12", "electron_barrier_eV": 0.4, "hole_barrier_eV": 0.83, "interface_energy_J_per_m2": -0.08, "rough_electron_barriers_at_the_semiconductors_upper_and_lower_faces_from_the_field_in_its_middle_eV": [1.11, -0.31], "depth_of_the_deepest_atom_whose_bonding_differs_from_the_bulks_angstrom": 5.6, "k_mesh": [4, 4, 1], "largest_force_eV_per_angstrom": 0.038, "relaxation_settled": true, "thickest_mixed_layer_angstrom": 3.0, "contact_atoms": 12, "contact_atoms_over_3.6_angstrom_from_the_semiconductors": 0, "structure_from_the_learned_potential": {"lattice_angstrom": [[8.019, 0.0, 0.0], [0.0, 8.019, 0.0], [0.613, -0.765, 29.748]], "species": ["As", "As", "K", "K", "K", "K", "As", "As", "As", "As", "Ga", "Ga", "Ga", "Ga", "Ga", "Ga", "As", "As", "As", "As", "Ga", "Ga", "Ga", "Ga", "As", "As", "As", "As", "Ga", "Ga", "Ga", "Ga", "As", "As", "As", "As", "Ga", "Ga", "Ga", "Ga", "As", "As", "As", "As", "Ga", "Ga", "Ga", "Ga", "As", "As", "As", "As", "Ga", "Ga", "Ga", "Ga", "As", "As", "As", "Ga", "As", "Ga", "K", "K", "K", "K", "As", "K", "K", "K", "K"], "cartesian_positions_angstrom": [[4.27, 0.116, -13.649], [1.866, -0.133, -12.837], [3.994, 6.206, -10.908], [0.084, 1.862, -10.812], [3.829, 1.828, -10.856], [0.063, 6.117, -10.652], [6.013, 3.841, -8.82], [2.023, 4.157, -8.79], [6.018, 0.198, -8.699], [2.015, 7.832, -8.637], [5.999, 6.008, -7.777], [2.002, 2.005, -7.723], [8.014, 4.011, -7.279], [4.024, 4.002, -7.267], [4.02, 0.004, -7.169], [8.015, -0.005, -7.169], [4.08, 5.991, -5.759], [3.96, 2.026, -5.749], [7.954, 5.988, -5.757], [8.075, 2.028, -5.759], [6.015, 2.005, -4.253], [6.015, 6.015, -4.253], [2.005, 2.005, -4.253], [2.005, 6.015, -4.253], [6.015, 4.01, -2.835], [6.015, 0.0, -2.835], [2.005, 4.01, -2.835], [2.005, 0.0, -2.835], [0.0, 0.0, -1.418], [0.0, 4.01, -1.418], [4.01, 0.0, -1.418], [4.01, 4.01, -1.418], [0.0, 2.005, 0.0], [0.0, 6.015, 0.0], [4.01, 2.005, 0.0], [4.01, 6.015, 0.0], [2.005, 6.015, 1.418], [2.005, 2.005, 1.418], [6.015, 6.015, 1.418], [6.015, 2.005, 1.418], [2.005, 0.0, 2.835], [2.005, 4.01, 2.835], [6.015, 0.0, 2.835], [6.015, 4.01, 2.835], [4.01, 4.01, 4.253], [4.01, 0.0, 4.253], [8.019, 4.01, 4.253], [8.019, 0.0, 4.253], [4.068, 6.017, 5.622], [4.041, 1.997, 5.684], [7.98, 6.011, 5.698], [7.917, 2.006, 5.659], [1.937, 2.005, 6.957], [2.068, 6.066, 6.984], [5.948, 6.103, 7.209], [6.001, 1.978, 7.269], [2.182, 0.051, 8.364], [2.151, 3.966, 8.404], [5.861, 4.054, 8.703], [0.068, 4.992, 8.929], [6.013, -0.033, 8.829], [0.291, 7.307, 9.707], [0.082, 2.214, 10.362], [3.417, 6.102, 10.257], [3.843, 1.903, 10.314], [6.395, 5.835, 11.732], [0.901, 7.67, 12.224], [6.676, 1.455, 14.296], [3.02, 5.562, 14.163], [7.736, 6.153, 15.312], [2.641, 1.228, 14.503]]}, "structure_relaxed_in_r2scan": {"lattice_angstrom": [[8.019, 0.0, 0.0], [0.0, 8.019, 0.0], [0.632, -0.791, 29.756]], "species": ["As", "As", "K", "K", "K", "K", "As", "As", "As", "As", "Ga", "Ga", "Ga", "Ga", "Ga", "Ga", "As", "As", "As", "As", "Ga", "Ga", "Ga", "Ga", "As", "As", "As", "As", "Ga", "Ga", "Ga", "Ga", "As", "As", "As", "As", "Ga", "Ga", "Ga", "Ga", "As", "As", "As", "As", "Ga", "Ga", "Ga", "Ga", "As", "As", "As", "As", "Ga", "Ga", "Ga", "Ga", "As", "As", "As", "Ga", "As", "Ga", "K", "K", "K", "K", "As", "K", "K", "K", "K"], "cartesian_positions_angstrom": [[4.214, 0.119, -13.656], [1.862, -0.099, -12.822], [3.974, 6.168, -10.929], [0.074, 1.873, -10.798], [3.861, 1.837, -10.857], [0.07, 6.1, -10.662], [6.014, 3.835, -8.808], [2.019, 4.16, -8.771], [6.02, 0.196, -8.728], [2.02, 7.822, -8.677], [6.005, 6.015, -7.755], [2.01, 1.99, -7.712], [8.013, 4.005, -7.257], [4.026, 4.003, -7.249], [4.02, -0.002, -7.177], [8.021, -0.003, -7.181], [4.074, 5.995, -5.757], [3.962, 2.018, -5.751], [7.957, 5.994, -5.759], [8.071, 2.019, -5.755], [6.015, 2.005, -4.253], [6.015, 6.015, -4.253], [2.005, 2.005, -4.253], [2.005, 6.015, -4.253], [6.015, 4.01, -2.835], [6.015, 0.0, -2.835], [2.005, 4.01, -2.835], [2.005, 0.0, -2.835], [0.0, 0.0, -1.418], [0.0, 4.01, -1.418], [4.01, 0.0, -1.418], [4.01, 4.01, -1.418], [0.0, 2.005, 0.0], [0.0, 6.015, 0.0], [4.01, 2.005, 0.0], [4.01, 6.015, 0.0], [2.005, 6.015, 1.418], [2.005, 2.005, 1.418], [6.015, 6.015, 1.418], [6.015, 2.005, 1.418], [2.005, 0.0, 2.835], [2.005, 4.01, 2.835], [6.015, 0.0, 2.835], [6.015, 4.01, 2.835], [4.01, 4.01, 4.253], [4.01, 0.0, 4.253], [8.019, 4.01, 4.253], [8.019, 0.0, 4.253], [4.061, 6.017, 5.621], [4.044, 1.998, 5.679], [7.983, 6.021, 5.685], [7.931, 2.008, 5.651], [1.944, 1.997, 6.968], [2.062, 6.077, 6.995], [5.952, 6.117, 7.195], [6.016, 1.975, 7.251], [2.183, 0.055, 8.388], [2.164, 3.97, 8.408], [5.86, 4.057, 8.662], [0.07, 4.968, 8.942], [6.022, -0.017, 8.801], [0.283, 7.293, 9.721], [0.074, 2.211, 10.427], [3.434, 6.099, 10.292], [3.864, 1.908, 10.326], [6.399, 5.787, 11.762], [0.892, 7.633, 12.208], [6.662, 1.448, 14.293], [3.002, 5.531, 14.155], [7.713, 6.17, 15.315], [2.634, 1.226, 14.495]]}}], "notes_on_the_results": {"notes": ["in cells 1, 2 and 3 the two interfaces together are rich in the semiconductor's anions, as the search could choose among a face's endings and add atoms; a real contact with fewer to draw on could have another barrier", "in cells 1 and 3 none of the contact's atoms is clear of the semiconductor's, so the Fermi level is the reacted layer's, which needn't be a metal", "at electron barriers under 0.23 eV the Fermi level is inside r²SCAN's own conduction band, whose electrons may hold the barrier up", "at hole barriers under 0.05 eV the Fermi level is inside r²SCAN's own valence band, whose holes may hold the barrier up", "in all of its cells the two crystals have mixed, so the interface isn't abrupt: the barrier there is that of the mixed layer found, and not of the contact's own crystal and face, and the interface energy includes the heat of that reaction, as far as this thin cell and short search let it go", "the search could add or remove atoms at the chemical potentials given, as if from a reservoir, and the interface energy includes what that gained; had the two crystals been their only source, with pure elements left over, the same cells would give −0.03 J/m², or less if those elements reacted in turn", "in cell 1 the thin contact has sheared, changed its structure or lost its order, as most atoms in its middle have left its crystal's sites, and the interface energy includes what that gained", "the calculated gap is 0.2 to 0.4 eV narrower than the measured one"]}, "run_times": ["structure search with the learned potential PET-MAD, 3 runs (60 to 81 atoms): 236 to 375 s each on 16 vCPUs (AMD EPYC).", "r²SCAN relaxation in our DFT code, 3 runs (60 to 81 atoms): 63 to 138 s each on 16 vCPUs (AMD EPYC, Intel Xeon).", "r²SCAN single point in our DFT code (60 atoms): 154 s on 16 vCPUs (AMD EPYC).", "r²SCAN single point in our DFT code, 2 runs (71 to 81 atoms): 78 to 93 s each on 16 vCPUs (AMD EPYC)."]}